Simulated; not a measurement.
{"formula": "WSe2", "space_group": "P6_3/mmc", "property": "point defect", "of": {"defect": "interstitial Ti"}, "method": {"name": "r²SCAN+rVV10 supercell at one k-point, searched from several starting structures in PBEsol, corrected for its size, and set against HSE06's band edges, with the energies of the states that are stable or nearly so from a larger supercell of 114 atoms", "program": "VASP 6.6.1, with our DFT code for the band edges and the permittivity, and pydefect 0.10.1 for the correction", "known_error": "Twenty-nine levels of Ti to Cu, nearly all in tetrahedral semiconductors, were 0.2 eV from measured ones on average, but both in gaps of over 3.5 eV were 0.8 too high; formation energies were 0.5 eV off for Schottky and Frenkel pairs, nearly all in halides, and a like calculation of neutral oxygen vacancies was 0.8 eV off; those tests had no larger supercell."}, "notes": ["Charges from +4 to −4 were calculated, in a supercell of 54 atoms whose images lie 9.9 Å apart. There, at one mean-value k-point, away from Γ, VASP relaxed 36 defect structures with PBEsol, and then, with r²SCAN+rVV10, the best at each charge that the defect held. A relaxation stops, often at its first step in the second functional, once it is predicted to gain under 4 meV more in the first or 8 meV in the second, and that gain is counted. One that runs out of steps may have up to 50 meV left. The size correction (after Kumagai and Oba) uses a static permittivity of 6.4 to 14.6 by axis.", "Where Ti has a partly filled d or f shell, its levels are less sure, since r²SCAN misplaces such a shell.", "The remaining notes are on the crystal's structure and ground state.", "The gap in r²SCAN+rVV10 is typically 20 to 30% too narrow, by our tests."], "caution": "Some of these results are doubtful; see the notes after them.", "structure": {"cell": {"a": 3.3, "c": 13.149}, "sites": [["W", "2c", "1/3", "2/3", 0.25], ["Se", "4f", "1/3", "2/3", 0.6233]], "relaxed_in": "r²SCAN+rVV10", "starting_structure": "a measured one from the Crystallography Open Database"}, "values": {"host_band_gap_eV": 1.5, "stable_charges": [2, 1, 0], "further_charges_may_be_stable": true, "transition_levels": [{"charges": "+2/+1", "above_valence_band_eV": 0.88, "below_conduction_band_eV": 0.62}, {"charges": "+1/0", "above_valence_band_eV": null, "below_conduction_band_eV": null}], "formation_energy_with_fermi_level_at_valence_band_top_eV": {"+4": 3.0, "+3": 2.81, "+2": 2.49, "+1": 3.36, "0": null}, "formation_energy_with_fermi_level_in_mid_gap_eV": 3.99, "growth_for_these_energies": {"favours_the_defect": "most", "chemical_potentials_from_elements_at_0_K_eV": {"Ti": -2.08}, "in_equilibrium_with": ["elemental W", "solid Ti₅Se₈ (structure by analogy)"]}, "unpaired_electrons": {"+2": 2, "+1": 3}, "capture_of_a_carrier": {"charge_before": 1, "captures": "hole", "zero_phonon_line_eV": 0.88, "relaxation_energy_eV": 0.06, "mean_phonon_energy_meV": null, "huang_rhys_factor": null, "classical_barrier_to_nonradiative_capture_eV": null, "emission_peak_if_radiative_eV": 0.82, "emission_width_at_300_K_eV": 0.13}}, "ground_state": {"method": "r²SCAN+rVV10", "program": "our DFT code", "energy_above_hull_meV_per_atom": 0, "magnetic_order": "none"}, "notes_on_the_results": {"notes": ["Aligned by the mean electrostatic potential, HSE06's valence-band top lies 0.18 eV below r²SCAN+rVV10's, and its conduction-band bottom 0.20 eV above r²SCAN+rVV10's, whose gap is 1.12 eV with the supercell's settings. These values leave out spin–orbit coupling, which narrows the ground state's gap by 0.08 eV. Unless it is said below, a deep level stays put while those edges move, so its depth changes by that edge's shift.", "With r²SCAN+rVV10, VASP also relaxed the states that are stable or nearly so in a larger supercell, of 114 atoms whose images lie 14.4 Å apart, and corrected them likewise. That changed their energies by +0.41 eV at +3, +0.17 eV at +2, −0.02 eV at +1 and −0.21 eV at 0. The results include those changes, while the structures, the relaxation that follows a capture and any other state's energy are the first cell's. Counting from the valence-band top, the first cell alone gave (+2/+1) at 1.07 eV; (+1/0) not settled. A still larger cell might move (+2/+1) and the formation energy by up to as much again, either way.", "The level (+1/0) isn't given: a further electron may well be held like the one before it, but this method can't show how deeply. It isn't known whether the defect can turn negative.", "At a charge of +2, with two unpaired electrons and 82% of the atoms' spin on one Ti, it has 6 Se at 2.58 Å. At a charge of +1, with three unpaired electrons and 70% of the atoms' spin on one Ti, it has 6 Se at 2.59 Å.", "From its element at 0 K, whatever else that would form, it costs 2.08 eV less.", "At a charge of +1 the defect can capture a hole from the valence-band top, which frees 0.88 eV. The atoms then move, by 2.4 amu^½ Å in mass-weighted distance, and give 0.06 eV to phonons, so the emission peaks at 0.82 eV. They relax too little within the cell for the phonons' energy to be told from noise, but by a classical estimate the band is 0.13 eV wide at half its height at 300 K. As it came, that energy is 17 meV, for a Huang–Rhys factor of 3.3, which is only for information. The two states' parabolas cross 2.9 eV up, which is the classical barrier to capture without light. Any error in HSE06's gap passes into these energies. This isn't the light of a transition within Ti's own d or f shells, which wasn't calculated. With so little relaxation the barrier can't be told from noise either. In our tests in GaN, this method's emission peaks were 0.15 to 0.9 eV too low.", "These further numbers aren't settled. By r²SCAN+rVV10's own states, at +4, +3, +2, +1, 0, −1, −2, −3 and −4, (+1/0) lies 0.02 eV inside the conduction band. A carrier in a wide orbital is counted from its band edge there, and moves with it from r²SCAN to HSE06. The energy of so spread an electron depends on the cell. At its one k-point, the perfect crystal's lowest empty level lies 0.36 eV above the conduction-band bottom.", "These numbers aren't settled, and are only for information. With the Fermi level at the valence-band top, the formation energy came out at 4.81 eV or less at a charge of 0. A bound isn't a run's energy, but that of the next charge with a weakly bound carrier added.", "With the Fermi level at the valence-band top, the formation energy is 7.01 eV at a charge of −1, 8.52 eV at −2 and 10.57 eV at −3. By these runs those charges are never stable, and in a larger cell the defect may not keep them.", "The size correction reaches 1.7 eV in the first supercell, so the energy at a charge of +4 is less sure. Each charge's spin was chosen at a k-point that splits degenerate levels, and in PBEsol unless another came close there, so a higher one may be the true one. Only its likeliest places were calculated, so a lower one may have been missed. Only the nearest neighbours are listed, so longer bonds may be left out.", "The functionals r²SCAN+rVV10 and HSE06 agree that this defect can turn positive (a donor level), and that it is stable at a charge of +2, +1 and 0. A level counts here however deep it is, and needn't dope the crystal. Further charges may be stable in each. The one level that can be compared is (+2/+1): r²SCAN+rVV10 and HSE06 put it 59% and 72% of the way up their gaps, and differ by 13% of the gap. Levels that aren't settled in r²SCAN+rVV10 or HSE06 are left out of this comparison, and the functionals may differ more on those. These results aren't independent: the hybrid starts from r²SCAN+rVV10's structures and spins and tries no other charge, and r²SCAN+rVV10 takes HSE06's band edges. The defect wasn't calculated in DD-RSH-CAM.", "Across a series of dopants between the atoms in this crystal, r²SCAN+rVV10, HSE06 and DD-RSH-CAM mostly agree on the trend of the levels that all three give as values. Among 8 dopants, 18 pairs of those levels have the same charges and lie at least 5% of the gap apart in some functional, and all three put 17 of these pairs in the same order. That leaves out any level that one of them doesn't settle, on which they may agree less. On whether a dopant can turn positive, negative, both or neither anywhere in the gap, they agree for 10 of the 11 whose stable charges all three give."]}, "run_times": {"this_property": ["Our DFT code, r²SCAN single point, 2 runs (6 atoms): 4 s (363 k-points) and 6 s (98 k-points) on 4 vCPUs.", "Our DFT code, r²SCAN single point with band energies, 3 runs (6 atoms): from 4 s (98 k-points, bands at 27 k-points) to 15 s (243 k-points, bands at 4 k-points) on 4 vCPUs, summing to 28 s.", "Our DFT code, HSE06 single point with band energies (6 atoms, 128 k-points, bands at 3 k-points): 21 s on 16 vCPUs (AMD EPYC).", "Our DFT code, r²SCAN DFPT Γ-point phonons, permittivity and Born charges with their ground state (6 atoms, 128 k-points, further k-points of its own for the field's response): 44 s on 4 vCPUs (AMD EPYC 9R45).", "pydefect, finite-size charge corrections, 44 runs: 2 to 4 s each on 4 vCPUs (AMD EPYC), summing to 1.9 min.", "Its runs, timed or not, include those on the perfect crystal, and any on an element, but not those behind its hull of competing phases."]}}